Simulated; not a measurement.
{"formula": "EuBrCl", "space_group": "Pnma", "property": "band gap", "method": {"name": "HSE06, without phonons or spin–orbit coupling", "program": "our DFT code", "known_error": "In our tests on three rock-salt chalcogenides of divalent europium, HSE06's gap was 1 to 1.5 eV narrower than the measured one, and we have no test on its other compounds."}, "notes": ["The least direct gap is taken within one spin.", "With divalent europium this gap depends on the code: VASP's is usually about 0.3 eV narrower than our DFT code's.", "HSE06 with spin–orbit coupling isn't set up here for magnets.", "Coordinates of k are in the reciprocal axes of the conventional cell.", "The remaining notes are on the crystal's structure and ground state.", "r²SCAN can make the volume of a compound of divalent Eu 5% too small.", "r²SCAN puts europium's filled 4f states too high, so the real gap may be much wider than r²SCAN's.", "r²SCAN+rVV10 can choose the wrong magnetic order, or give one to a crystal that really has none."], "values": {"band_gap_eV": 3.25, "gap_type": "indirect, but nearly direct", "valence_top_at": "zone-boundary point k = (0.5, 0, 0)", "conduction_bottom_at": "Γ", "least_direct_gap_eV": 3.27, "least_direct_gap_at": "Γ", "band_gap_with_spin_orbit_eV": null}, "structure": {"cell": {"a": 7.756, "b": 4.491, "c": 9.027}, "sites": [["Eu", "4c", 0.2328, 0.25, 0.126], ["Br", "4c", 0.4723, 0.25, 0.8319], ["Cl", "4c", 0.356, 0.25, 0.4338]], "relaxed_in": "r²SCAN+rVV10", "starting_structure": "a calculated one from the Materials Project"}, "ground_state": {"method": "r²SCAN+rVV10", "program": "our DFT code", "energy_above_hull_meV_per_atom": 0, "band_gap_eV": 1.15, "magnetic_order": "ferromagnetic"}, "notes_on_the_results": {"notes": ["Both edges belong to the majority spin."]}, "run_times": {"this_property": ["Our DFT code, HSE06 single point with band energies (12 atoms, 45 k-points, bands at 8 k-points, spin-polarised): 41 s on 16 vCPUs (AMD EPYC)."]}}